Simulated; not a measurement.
{"formula": "Cs3TiF7", "space_group": "P4/mbm", "property": "Seebeck coefficient against doping and temperature", "of": {"carriers": "electrons"}, "method": {"name": "Boltzmann equation at a constant relaxation time, on r²SCAN's bands with spin–orbit coupling", "program": "The DFT code and BoltzTraP2 26.3.1", "known_error": "In our only tests with gaps over 1 eV in r²SCAN, on three oxides and TiCoSb, whose gaps reach 2.2 eV, it fell short of all 14 measured coefficients, typically by a third. Our checks add no k-points between the lines that a note describes, so a value can occasionally be off by several times what they show, above all where many bands cross near an edge, as in a supercell."}, "notes": ["Each mass is that of one parabolic band with as many electrons and the same conductivity or Seebeck coefficient.", "The values without an axis are for grains of all orientations side by side.", "While one sign of carrier conducts, the coefficient depends on how the relaxation time changes with energy, and not on its length. The second set of values has scattering in proportion to the density of states, which in doped crystals missed measurements by more, nearly always falling short, and sometimes had the wrong sign.", "Doping only moves the Fermi level in the static crystal's bands, which is crude at 10²¹ per cm³. Phonon drag and polarons are left out, and whether the crystal can be so doped or so heated isn't calculated.", "The remaining notes are on the crystal's structure and ground state.", "The gap of a halide in r²SCAN is typically 25 to 35% too narrow, by our tests."], "caution": "Some of these results are doubtful; see the notes after them.", "values": {"net_doping_per_cm3": [1e+18, 1e+19, 1e+20, 1e+21], "seebeck_coefficient_microvolt_per_K": {"300 K": [-834, -635, -437, -237], "600 K": [-860, -662, -463, -262], "900 K": [-868, -670, -471, -270]}, "seebeck_coefficient_with_scattering_by_density_of_states_microvolt_per_K": {"300 K": [-795, -596, -398, -198], "600 K": [-839, -641, -442, -241], "900 K": [-854, -655, -457, -256]}, "seebeck_coefficient_by_axis_microvolt_per_K": {"a": {"300 K": [-834, -635, -436, -236], "600 K": [-858, -660, -461, -260], "900 K": [-866, -667, -469, -267]}, "c": {"300 K": [-834, -635, -437, -237], "600 K": [-862, -663, -465, -264], "900 K": [-869, -671, -472, -271]}}, "conductivity_over_relaxation_time_1e18_per_ohm_m_s": {"300 K": [0.00016, 0.0016, 0.016, 0.15], "600 K": [7.1e-05, 0.00071, 0.0071, 0.067], "900 K": [4.5e-05, 0.00045, 0.0045, 0.043]}, "conductivity_over_relaxation_time_by_axis_1e18_per_ohm_m_s": {"a": {"300 K": [9.7e-05, 0.00096, 0.0096, 0.089], "600 K": [4.1e-05, 0.00041, 0.0041, 0.039], "900 K": [2.6e-05, 0.00026, 0.0026, 0.025]}, "c": {"300 K": [0.0003, 0.003, 0.03, 0.27], "600 K": [0.00013, 0.0013, 0.013, 0.12], "900 K": [8.4e-05, 0.00083, 0.0083, 0.08]}}, "fermi_level_above_the_conduction_band_bottom_eV": {"300 K": [-0.22, -0.16, -0.1, -0.04], "600 K": [-0.48, -0.36, -0.24, -0.12], "900 K": [-0.74, -0.57, -0.39, -0.21]}, "conductivity_mass_in_electron_masses": {"300 K": [170, 170, 170, 190], "600 K": [400, 400, 400, 420], "900 K": [620, 620, 630, 650]}, "seebeck_mass_in_electron_masses": {"300 K": [14, 14, 14, 13], "600 K": [8.6, 8.6, 8.5, 8.1], "900 K": [6.1, 6.1, 6.0, 5.7]}, "highest_power_factor_over_relaxation_time_1e10_W_per_m_K2_s": {"300 K": 0.84, "600 K": 0.46, "900 K": 0.31}, "doping_at_that_power_factor_per_cm3": {"300 K": 1e+21, "600 K": 1e+21, "900 K": 1e+21}, "seebeck_coefficient_at_that_power_factor_microvolt_per_K": {"300 K": -237, "600 K": -262, "900 K": -270}, "gap_of_these_bands_eV": 3.6}, "structure": {"cell": {"a": 8.41, "c": 6.311}, "sites": [["Cs", "2a", 0, 0, 0], ["Cs", "4h", 0.191, 0.691, 0.5], ["Ti", "2d", 0, 0.5, 0], ["F", "2b", 0, 0, 0.5], ["F", "4g", 0.1573, 0.6573, 0], ["F", "8k", 0.3898, 0.8898, 0.2123]], "relaxed_in": "r²SCAN", "starting_structure": "a measured one from the Crystallography Open Database"}, "ground_state": {"method": "r²SCAN", "program": "dft", "energy_above_hull_meV_per_atom": 0, "magnetic_order": "none"}, "notes_on_the_results": {"notes": ["The electrons are so heavy that they may hop rather than move in bands, which the calculation assumes.", "The bands have a gap of 3.60 eV, against a gap of 3.61 eV without spin–orbit coupling.", "Within 0.3 eV of their bottom, the conduction bands have minima at Γ (one valley), at X (one valley, 0.02 eV higher), at Γ (one valley, shared by 2 bands, 0.03 eV higher) and at Γ (one valley, shared by 2 bands, 0.06 eV higher). Valleys with a barrier of under 15 meV between them count as one. Where two bands cross, the interpolation can make the crossing look like a valley.", "The sums count the calculated bands' states within 1.2 eV of the band edges, with BoltzTraP2's limit on the Fermi function's argument (fd._FD_XMAX) set to 60. For the second set, our script finds the mean squared velocity at each energy in bins of 0.005 meV, on up to eight randomly shifted k-meshes.", "BoltzTraP2 interpolated the bands from 227 k-points that symmetry leaves distinct, and misses further points near the edges by about 1 meV. The crystal's lattice planes lie up to 8.4 Å apart, so each k-point near a band edge was put on a line of 16 across the zone, at right angles to those planes. As a check, the sums were repeated with lines of half as many, with other random shifts. That changes the given tables of Seebeck coefficients and conductivities by 1% or less, with a coefficient's size taken as at least 86 μV/K and at most 500.", "The highest power factor is sought among the dopings of 10¹⁷ to 10²¹ per cm³ that give the coefficient the carriers' own sign, and leave the Fermi level within 0.5 eV of the gap. At 300, 600 and 900 K it is still rising at one of those limits."]}, "run_times": {"this_property": ["r²SCAN+SOC single point with band energies, 3 runs (22 atoms, 24 k-points): from 23 s (bands at 9 k-points) to 62 s (bands at 77 k-points) on 16 vCPUs (Intel Xeon), summing to 2.0 min.", "r²SCAN+SOC single point with band energies (22 atoms, 24 k-points, bands at 153 k-points): 6.5 min on 16 vCPUs (Intel Xeon).", "BoltzTraP2, band interpolation and Boltzmann transport, 2 runs (22 atoms, 12 bands): 11 s (111 irreducible k-points) and 12 s (227 irreducible k-points) on 4 vCPUs (AMD EPYC).", "BoltzTraP2, band interpolation and search for valleys (22 atoms, 12 bands, 80 irreducible k-points): 2 s on 4 vCPUs (Intel Xeon).", "Together these used 2.3 vCPU-hours."]}}